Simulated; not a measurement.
{"formula": "PdAuZn2", "space_group": "Pmma", "property": "relaxed structure and formation energy", "method": {"name": "r²SCAN", "program": "dft", "known_error": "On alloys and other crystals with few anions or none in our tests, it missed measured formation enthalpies by 0.05 eV per atom and volumes by 1.5% on average. Its competing phases and elements may have used any of our builds. Put on one zero, their energies agreed within 0.13 meV per atom in nine of ten, but about one magnetic run in fifty ended in another state."}, "notes": ["A learned potential took the relaxation's first steps, and DFT finished it. No distortion of lower symmetry was looked for, except any that an order of spins or orbitals brings, so the crystal may be unstable against one.", "The values with spin–orbit coupling rest on a further run, with no atom moved. All the others leave it out.", "The hull is built from a list of measured and predicted phases of these elements, in the same method. Most of those were relaxed by a learned potential and then loosely by DFT, which in a few left the potential's cell as it was.", "In our tests the cohesive energies of 22 transition metals missed by 0.4 eV per atom on average, and a compound carries its elements' errors in proportion.", "The states at the Fermi level are averaged over about 0.1 eV.", "A label such as Zn1 counts that element's sites, in the structure's order.", "The formation energy is relative to fcc Pd (ferromagnetic in r²SCAN, unlike the real metal; the moments lower that metal by about 10 meV per Pd atom), fcc Au and hcp Zn."], "caution": "Some of these results are doubtful; see the notes after them.", "values": {"formation_energy_eV_per_atom": -0.401, "energy_above_hull_meV_per_atom": 12, "cohesive_energy_eV_per_atom": 3.02, "band_gap_eV": 0.0, "states_at_fermi_level_per_eV_per_atom": 0.25, "unenhanced_sommerfeld_coefficient_mJ_per_K2_per_mol_of_atoms": 0.6, "density_g_per_cm3": 12.18, "volume_Å3_per_atom": 14.8, "magnetic_order": "none", "formation_energy_with_spin_orbit_eV_per_atom": -0.405, "band_gap_with_spin_orbit_eV": 0.0, "states_at_fermi_level_with_spin_orbit_per_eV_per_atom": 0.26, "dimensions_of_bonding": 3, "is_polar": false, "nearest_neighbours_Å": {"Pd–Zn": 2.6, "Au–Zn": 2.67}, "neighbours": {"Pd": "8 Zn (2 at 2.60 and 6 at 2.67 Å), 2 Au at 3.04 Å and 4 Pd (2 at 3.08 and 2 at 3.09 Å)", "Au": "8 Zn (4 at 2.67, 2 at 2.70 and 2 at 2.79 Å), 2 Pd at 3.04 Å and 2 Au at 3.08 Å", "Zn1": "2 Pd at 2.67 Å, 6 Au (4 at 2.67 and 2 at 2.79 Å) and 6 Zn (2 at 3.08, 2 at 3.14 and 2 at 3.15 Å)", "Zn2": "6 Pd (2 at 2.60 and 4 at 2.67 Å), 2 Au at 2.70 Å and 6 Zn (2 at 2.95, 2 at 3.08 and 2 at 3.15 Å)"}, "lowest_mixture_of_other_formulas": [{"formula": "PdZn", "space_group": "P4/mmm", "share_of_atoms": 0.5, "formation_energy_eV_per_atom": -0.596, "structure_is_from": "the Materials Project"}, {"formula": "AuZn", "space_group": "P2_13", "share_of_atoms": 0.5, "formation_energy_eV_per_atom": -0.232, "structure_is_by_analogy": true}], "energy_above_that_mixture_meV_per_atom": 12}, "structure": {"cell": {"a": 4.359, "b": 3.084, "c": 8.805}, "sites": [["Pd", "2e", 0.25, 0, 0.1246], ["Au", "2e", 0.25, 0, 0.6355], ["Zn", "2f", 0.25, 0.5, 0.3718], ["Zn", "2f", 0.25, 0.5, 0.8867]], "relaxed_in": "r²SCAN", "before_relaxation": {"source": "a calculated one from the Alexandria database", "space_group": "Pmma", "cell": {"a": 4.423, "b": 3.122, "c": 8.891}, "sites": [["Pd", "2e", 0.25, 0, 0.1252], ["Au", "2e", 0.25, 0, 0.6348], ["Zn", "2f", 0.25, 0.5, 0.3714], ["Zn", "2f", 0.25, 0.5, 0.8868]]}}, "notes_on_the_results": {"notes": ["The AuZn in the mixture lies 10 meV per atom below a measured form, which is in space group Pm-3m (COD 1510322).", "Another structure of this formula, one from the Materials Project in space group Fm-3m, lies 3 meV per atom below the crystal, which counts as a tie, and has nearly the same volume.", "No lower state came from starting with parallel spins."]}, "run_times": {"relaxation_and_ground_state": ["The learned potential PET-MAD, first guess at the structure, which DFT may not use (8 atoms): 13 s on 4 vCPUs (AMD EPYC).", "r²SCAN single point, 5 runs (8 atoms): from 16 s (270 k-points, light settings) to 35 s (704 k-points) on 4 vCPUs (Intel Xeon), summing to 2.0 min.", "r²SCAN relaxation, 2 runs (8 atoms): 13 s (288 k-points, 6 steps) and 25 s (704 k-points, 7 steps) on 16 vCPUs (Intel Xeon).", "r²SCAN single point with band energies (8 atoms, 378 k-points, bands at 304 k-points): 20 s on 16 vCPUs (Intel Xeon).", "r²SCAN single point with density of states (8 atoms, 216 k-points, 1,728-point k-mesh for the density of states): 10 s on 16 vCPUs (Intel Xeon).", "r²SCAN+SOC single point with density of states (8 atoms, 216 k-points, 1,728-point k-mesh for the density of states): 60 s on 16 vCPUs (Intel Xeon).", "Together these used 43 vCPU-minutes."]}}